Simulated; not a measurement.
{"formula": "Y3Mn2Ni7", "space_group": "R-3m", "property": "relaxed structure and formation energy", "method": {"name": "r²SCAN", "program": "dft", "known_error": "On magnetic metals in our tests, it missed measured formation enthalpies by 0.08 eV per atom and volumes by 2% on average. Its competing phases and elements may have used any of our builds. Put on one zero, their energies agreed within 0.13 meV per atom in nine of ten, but about one magnetic run in fifty ended in another state."}, "notes": ["A learned potential took the relaxation's first steps, and DFT finished it. No distortion of lower symmetry was looked for, except any that an order of spins or orbitals brings, so the crystal may be unstable against one.", "The hull is built from a list of measured and predicted phases of these elements, in the same method. Most of those were relaxed by a learned potential and then loosely by DFT, which in a few left the potential's cell as it was.", "In our tests the cohesive energies of 22 transition metals missed by 0.4 eV per atom on average, and a compound carries its elements' errors in proportion.", "The states at the Fermi level are averaged over about 0.1 eV.", "A label such as Y1 counts that element's sites, in the structure's order.", "The formation energy is relative to hcp Y (ferromagnetic in r²SCAN, unlike the real metal; the moments lower that metal by about 40 meV per Y atom), antiferromagnetic δ-Mn (lower in r²SCAN than its usual form) and ferromagnetic fcc Ni.", "Our list of phases has no other structure of this formula, so none was compared.", "r²SCAN can give a metal moments that are too large, or that the real one lacks, and can choose the wrong order."], "structure": {"cell": {"a": 5.076, "c": 24.044}, "sites": [["Y", "3a", 0, 0, 0], ["Y", "6c", 0, 0, 0.1391], ["Mn", "6c", 0, 0, 0.3327], ["Ni", "3b", 0, 0, 0.5], ["Ni", "18h", 0.1657, 0.8343, 0.4159]], "relaxed_in": "r²SCAN", "before_relaxation": {"source": "a calculated one from the Alexandria database", "space_group": "R-3m", "cell": {"a": 5.084, "c": 24.314}, "sites": [["Y", "3a", 0, 0, 0], ["Y", "6c", 0, 0, 0.1394], ["Mn", "6c", 0, 0, 0.3326], ["Ni", "3b", 0, 0, 0.5], ["Ni", "18h", 0.1658, 0.8342, 0.4154]]}}, "values": {"formation_energy_eV_per_atom": -0.347, "energy_above_hull_meV_per_atom": 0, "cohesive_energy_eV_per_atom": 4.63, "band_gap_eV": 0.0, "states_at_fermi_level_per_eV_per_atom": 0.55, "unenhanced_sommerfeld_coefficient_mJ_per_K2_per_mol_of_atoms": 1.29, "density_g_per_cm3": 7.31, "volume_Å3_per_atom": 14.91, "magnetic_order": "antiferromagnetic", "kind_of_order_is_decided_in_this_method": true, "net_moment_μB_per_formula_unit": 0.0, "dimensions_of_bonding": 3, "is_polar": false, "nearest_neighbours_Å": {"Mn–Ni": 2.46, "Ni–Ni": 2.49, "Y–Ni": 2.88, "Y–Mn": 2.93}, "neighbours": {"Y1": "6 Mn at 2.93 Å, 12 Ni at 3.22 Å and 2 Y at 3.35 Å", "Y2": "12 Ni (6 at 2.88, 3 at 3.00 and 3 at 3.06 Å) and 4 Y (3 at 3.22 and 1 at 3.35 Å)", "Mn": "6 Ni (3 at 2.46 and 3 at 2.47 Å), 3 Y at 2.93 Å and 3 Mn at 2.93 Å", "Ni1": "6 Ni at 2.49 Å and 6 Y at 3.00 Å [icosahedron]", "Ni2": "2 Mn at 2.46 and 2.47 Å, 5 Ni (1 at 2.49, 2 at 2.52 and 2 at 2.55 Å) and 5 Y (2 at 2.88, 1 at 3.06 and 2 at 3.22 Å) [icosahedron]"}, "lowest_mixture_of_other_formulas": [{"formula": "Y15Ni32", "space_group": "F-43m", "share_of_atoms": 0.461, "formation_energy_eV_per_atom": -0.371, "structure_is_from": "the Materials Project"}, {"formula": "MnNi", "space_group": "Pm-3m", "share_of_atoms": 0.333, "formation_energy_eV_per_atom": -0.292, "structure_is_from": "the Materials Project"}, {"formula": "YNi", "space_group": "Pnma", "share_of_atoms": 0.206, "formation_energy_eV_per_atom": -0.374, "structure_is_from": "the Materials Project"}], "energy_above_that_mixture_meV_per_atom": -1}, "notes_on_the_results": {"notes": ["The relaxed crystal is itself among the listed phases, one from Alexandria."]}, "run_times": {"relaxation_and_ground_state": ["The learned potential PET-OMat, first guess at the structure, which DFT may not use (12 atoms): 9 s on 4 vCPUs (AMD EPYC).", "r²SCAN single point, 5 runs (12 atoms, spin-polarised): from 16 s (64 k-points) to 33 s (196 k-points, light settings) on 4 vCPUs (AMD EPYC), summing to 2.0 min.", "r²SCAN single point, 9 runs (spin-polarised): from 14 s (24 atoms, 98 k-points, light settings) to 46 s (24 atoms, 128 k-points, light settings) on 16 vCPUs (AMD EPYC), summing to 3.9 min.", "r²SCAN relaxation (12 atoms, 256 k-points, spin-polarised, 5 steps): 18 s on 16 vCPUs (AMD EPYC).", "r²SCAN single point with band energies (24 atoms, 256 k-points, bands at 88 k-points, spin-polarised): 63 s on 16 vCPUs (AMD EPYC).", "Together these used 93 vCPU-minutes."]}}